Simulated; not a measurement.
{"formula": "C10H10Br6CuN2", "space_group": "P-1", "property": "orbital make-up of the electronic states", "method": {"name": "r²SCAN+rVV10, with Löwdin's projections of the states", "program": "our DFT code", "known_error": "In our tests on 61 crystals, our DFT code and VASP agreed within 0.05 eV on a centre and 1 point on a share nine times in ten, but another choice of orbitals often changes a share by 10 to 60% of itself, and typically moves a centre by 0.1 eV, or by 0.3 for an early metal's d and 0.7 for a metal's p."}, "notes": ["Our DFT code projects the states on free atoms' orbitals, made orthogonal by Löwdin's method, and our own script averages over energy, so counts and shares are approximate.", "A shell's centre is the mean energy of the middle 80% of its filled states, over all its element's atoms, and its marks are the means around their 10% and 90% points. Its count includes its share of the bonds, so a formally empty shell has one too.", "Energies are from the valence-band top, and states are counted down to −12 eV. A shell may have gaps between its marks, so its centre is a mean and needn't be a level. Weight in a distant band can pull a mark far out, and the centre too.", "The shares of the highest filled and the lowest empty state are means over any states that are degenerate with them. Those within 0.3 eV can differ, since a flatter band nearby can outweigh that state.", "The rest of the states lies in shells that aren't named, such as most elements' outer s, or in no orbital, as between the atoms. Most metals' empty p shells aren't projected on, so their neighbours' counts and shares take in part of that weight.", "These states are calculated without spin–orbit coupling, which would split Br 4p.", "The remaining notes are on the crystal's structure and ground state.", "r²SCAN binds monovalent Cu in halides too weakly against divalent Cu and the metal, by 0.3 to 0.5 eV for each Cu atom in our tests against measurement. So it makes the real CuCl, CuBr and CuI unstable, and halides with less Cu too stable.", "Without a U, the gap in r²SCAN+rVV10 of a compound with moments on an open d shell can be several times too narrow.", "r²SCAN+rVV10 can choose the wrong magnetic order, or give one to a crystal that really has none."], "caution": "Some of these results are doubtful; see the notes after them.", "values": {"filled_shells": {"N 2p": {"electrons_per_atom": 3.2, "centre_eV": -7.27, "lower_mark_eV": -11.1, "upper_mark_eV": -3.4}, "H 1s": {"electrons_per_atom": 0.6, "centre_eV": -6.64, "lower_mark_eV": -10.1, "upper_mark_eV": -4.4}, "Cu 3d": {"electrons_per_atom": 9.4, "centre_eV": -1.89, "lower_mark_eV": -3.2, "upper_mark_eV": -0.3}, "C 2p": {"electrons_per_atom": 2.6, "centre_eV": -5.6, "lower_mark_eV": -9.4, "upper_mark_eV": -2.1}, "Br 4p": {"electrons_per_atom": 5.4, "centre_eV": -1.7, "lower_mark_eV": -4.1, "upper_mark_eV": -0.4}}, "shares_within_0.3_eV_of_the_valence_band_top_percent": {"Br 4p": 65, "Cu 3d": 30, "C 2p": 2, "the rest": 2}, "shares_within_0.3_eV_of_the_conduction_band_bottom_percent": {"Br 4p": 49, "Cu 3d": 46, "C 2p": 2, "the rest": 3}, "shares_of_the_highest_filled_state_percent": {"Br 4p": 74, "Cu 3d": 17, "C 2p": 7, "the rest": 2}, "shares_of_the_lowest_empty_state_percent": {"Br 4p": 48, "Cu 3d": 48, "C 2p": 1, "the rest": 3}, "other_spins_edge_below_the_valence_band_top_eV": 0.06, "other_spins_edge_above_the_conduction_band_bottom_eV": 1.42, "top_and_bottom_have_opposite_spins": true}, "structure": {"cell": {"a": 6.5, "b": 8.492, "c": 15.915, "alpha": 89.82, "beta": 89.52, "gamma": 78.11}, "sites": [["N", "2i", 0.0946, 0.3559, 0.1323], ["N", "2i", 0.3994, 0.641, 0.5994], ["H", "2i", 0.0179, 0.5395, 0.8649], ["H", "2i", 0.0896, 0.7662, 0.7966], ["H", "2i", 0.181, 0.9754, 0.1967], ["H", "2i", 0.1932, 0.5974, 0.5086], ["H", "2i", 0.2802, 0.4742, 0.0596], ["H", "2i", 0.3314, 0.5776, 0.6433], ["H", "2i", 0.3398, 0.1312, 0.5622], ["H", "2i", 0.359, 0.7437, 0.3976], ["H", "2i", 0.3941, 0.3131, 0.3108], ["H", "2i", 0.483, 0.0265, 0.8823], ["Cu", "2i", 0.1975, 0.2826, 0.7585], ["C", "2i", 0.0591, 0.2229, 0.1707], ["C", "2i", 0.21, 0.083, 0.1663], ["C", "2i", 0.2698, 0.3606, 0.0883], ["C", "2i", 0.3242, 0.6544, 0.5208], ["C", "2i", 0.3461, 0.209, 0.4333], ["C", "2i", 0.3958, 0.0819, 0.122], ["C", "2i", 0.4149, 0.1951, 0.5159], ["C", "2i", 0.4236, 0.2221, 0.0825], ["C", "2i", 0.4171, 0.7356, 0.4614], ["C", "2i", 0.4406, 0.294, 0.3756], ["Br", "2i", 0.0214, 0.4228, 0.6406], ["Br", "2i", 0.0904, 0.2477, 0.9], ["Br", "2i", 0.1286, 0.1116, 0.3961], ["Br", "2i", 0.2526, 0.0133, 0.7104], ["Br", "2i", 0.3344, 0.7741, 0.9825], ["Br", "2i", 0.4226, 0.4645, 0.788]], "relaxed_in": "r²SCAN+rVV10", "starting_structure": "a measured one from the Crystallography Open Database"}, "ground_state": {"method": "r²SCAN+rVV10", "program": "our DFT code", "energy_above_hull_meV_per_atom": 204, "magnetic_order": "ferromagnetic", "kind_of_order_is_decided_in_this_method": false}, "notes_on_the_results": {"notes": ["What a shell has below the lowest energy that is counted, as in the 2s bands of N, O and F, is left out, so its count can be short. That limit may run through a band here, so the marks and centres of N 2p and H 1s may depend on it.", "The remaining notes are on the crystal's structure and ground state.", "The magnetic order is undecided, since the lowest states are too close to rank with confidence.", "The gap depends on the order: in r²SCAN+rVV10 and on the same k-points, another state, with opposed spins and no net moment, has a gap that is 0.05 eV wider."]}, "run_times": {"this_property": ["Our DFT code, r²SCAN+rVV10 single point with density of states (58 atoms, 60 k-points, 252-point k-mesh for the density of states, spin-polarised): 17 min on 16 vCPUs (Intel Xeon)."]}}